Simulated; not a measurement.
{"material": "amorphous SiO₂/largely crystalline HfO₂ with an oxide layer of 75% Ca and 25% Ra", "family": "dipole layers between amorphous silica and largely crystalline hafnia", "design": {"dopant": "Ca", "codopant": "Ra", "share": 25}, "added_cations_1e14_per_cm2": {"Ca": 5.44, "Ra": 1.81}, "method": "Learned potentials made this structure. NEP89 quenched the two films, and PET-MAD relaxed them, and then, with every mass set to 25 u, melted the middle of the stack at 5000 K, held it at 3200 K for 4.5 ps, cooled it to 1400 K in 9 ps and then to 100 K, and relaxed it. r²SCAN at 500 eV (PAW, Γ point, dipole correction) then relaxed it for up to 12 steps, towards 0.12 eV/Å. Atoms tagged 0 stayed where the potentials put them, and those tagged 2 moved as one body. The undoped stacks' and crystalline oxides' values were calculated beforehand in the DFT code, with the same PAW files. A threshold shift is the vacuum step of a blank, which is the same stack with a layer of HfO₂, less this stack's.", "check_against_measurements": "This method missed its check: for six elements, differences between mean shifts were 0.32 V off, where 0.25 was allowed and predicting no change gives 0.44. That supports a large change's direction, and not its size. The other quantities are unchecked. No measured shift was compared for Ca. No measured shift was compared for Ra.", "limits": "There is no silicon channel, gate metal or fixed charge, and the layer was put at the interface by hand. The potentials have no explicit long-range electrostatics. PET-MAD's energies favour large dipoles more than r²SCAN's do, so it probably exaggerates differences between layers. The slab's free faces can set its gap. The melt's height is fixed by an assumed volume for each oxide, which the added thickness mostly repeats.", "note": "This is one small glass. Its step scatters from glass to glass by 0.6 to 1.2 V, depending on the layer, so only the mean of many is a prediction. A state's shares are as the DFT code divides it among the atoms, and another division would give other shares.", "zero_of_the_shifts": "The blank only adds HfO₂ to HfO₂, which should shift nothing, yet its vacuum step lies 0.26 ± 0.05 V from that of the stack with no layer, for an unknown cause. So the zero of these shifts is unsure by about that much, and those from the blank were mostly more negative than the measured ones.", "threshold_shift_of_all_cells_V": {"mean": -1.107, "standard_error": 0.083, "cells": 127, "mean_from_the_stack_with_no_layer": -0.846}, "r2SCAN": {"vacuum_step_hafnia_less_silica_eV": 1.073, "slab_gap_eV": 2.925, "highest_filled_state_shares": {"O": 0.95, "Si": 0.0, "Hf": 0.05, "Ca": 0.0, "Ra": 0.0}, "lowest_empty_state_shares": {"O": 0.67, "Si": 0.21, "Hf": 0.01, "Ca": 0.12, "Ra": 0.0}, "threshold_shift_V": -2.644, "largest_force_left_eV_per_angstrom": 0.088, "dopants": {"Ca": {"effective_coordination_number": 4.63, "oxygen_bond_angstrom": 2.309, "share_of_its_oxygens_on_Si": 0.44, "share_of_its_oxygens_on_Hf": 0.64}, "Ra": {"effective_coordination_number": 6.33, "oxygen_bond_angstrom": 2.751, "share_of_its_oxygens_on_Si": 0.08, "share_of_its_oxygens_on_Hf": 1.0}}, "Si_O_Si_bridges": 43, "oxygens_on_one_Si": 10, "O_O_bonds": 0}, "structure_from_the_learned_potentials": {"cell_angstrom": [10.5, 10.5, 29.0], "elements": "O Si Si O O Si Si O O Si O O O O O O Si Si O O O O O Si O O O O O Si O O Si Si Si O O O O O Si O Si O O Si O Si O O O O O O Si Si Si O Si O Si O O O O O Si Si Si O O O O O O O Hf O O Hf Hf O Hf O Hf O O Hf O O O Hf O O Hf O Hf O O Hf O O O O Hf O O O Hf Hf O O O Hf O Hf O Hf O O O Hf O Hf O Hf O O O Hf O O Hf O O Hf O Hf O O O Hf O O O Ca O Ca O O Ca Ra O Ca Ca O Ca O O Ra", "tags": "0111011010010010000011001111000001011000110100110100011000110100110110001221211212112121121222211112112222122112222121112112211212111221221121221111111111111111", "positions_angstrom": [[3.617, 1.126, 7.432], [1.646, 1.262, 10.812], [7.99, 0.783, 11.817], [8.456, 1.236, 10.335], [2.63, 7.328, 5.605], [7.022, 5.728, 11.618], [4.454, 7.041, 15.388], [6.095, 4.151, 5.842], [7.566, 6.38, 12.997], [1.507, 3.139, 6.228], [9.418, 0.23, 6.059], [1.843, 8.27, 9.997], [2.141, 4.634, 5.989], [0.182, 6.115, 6.051], [6.015, 2.784, 10.227], [10.441, 2.784, 5.896], [6.279, 2.517, 6.033], [1.749, 6.162, 6.381], [7.219, 9.412, 6.911], [8.988, 1.961, 7.982], [5.845, 6.248, 15.634], [1.58, 5.977, 14.509], [2.459, 2.173, 5.331], [8.832, 9.543, 7.012], [6.173, 4.466, 12.326], [4.174, 8.714, 10.921], [9.709, 7.164, 11.313], [2.246, 5.126, 12.172], [9.32, 8.074, 6.616], [2.61, 7.685, 8.701], [4.846, 8.746, 6.372], [6.202, 2.205, 7.631], [6.778, 5.261, 6.833], [2.526, 6.336, 13.237], [9.443, 6.507, 6.987], [0.457, 0.977, 9.785], [6.878, 10.121, 11.646], [1.699, 2.822, 7.823], [9.465, 6.393, 8.619], [7.808, 2.2, 5.581], [0.849, 4.205, 11.83], [5.875, 6.669, 10.962], [3.26, 8.761, 6.149], [0.27, 4.824, 10.409], [5.09, 1.649, 5.316], [9.194, 1.832, 6.357], [2.993, 1.505, 9.887], [2.525, 8.798, 11.351], [9.324, 9.931, 8.51], [8.119, 5.248, 10.573], [3.969, 6.852, 9.015], [2.619, 8.9, 7.626], [6.53, 4.688, 8.333], [2.186, 7.824, 12.576], [5.999, 2.892, 11.886], [3.077, 2.262, 8.459], [6.088, 8.315, 7.278], [6.265, 6.781, 6.788], [9.595, 5.989, 10.228], [2.176, 10.393, 11.643], [3.602, 1.123, 5.801], [4.707, 2.081, 12.335], [8.343, 5.433, 6.488], [1.749, 6.509, 7.989], [7.337, 2.167, 12.447], [10.251, 4.271, 12.945], [5.746, 3.326, 8.71], [9.456, 0.918, 9.146], [5.042, 7.6, 9.989], [5.972, 8.356, 8.911], [3.092, 10.142, 5.298], [4.138, 3.494, 8.559], [1.444, 5.914, 19.979], [0.336, 7.892, 21.678], [0.385, 9.643, 23.633], [4.869, 9.339, 18.285], [1.751, 9.642, 22.158], [4.706, 8.627, 15.522], [1.238, 4.097, 17.512], [7.0, 2.635, 22.177], [5.931, 7.935, 19.423], [5.588, 0.89, 21.688], [9.322, 9.238, 16.404], [1.697, 2.611, 20.083], [9.591, 4.386, 23.269], [9.103, 2.645, 16.629], [8.443, 9.639, 23.698], [5.399, 2.948, 16.642], [7.098, 9.395, 20.117], [8.111, 4.385, 21.89], [6.779, 4.41, 17.701], [7.0, 6.136, 22.176], [3.186, 9.64, 23.692], [8.445, 6.139, 23.698], [1.75, 2.641, 22.155], [1.808, 9.807, 20.081], [2.31, 4.657, 15.939], [4.614, 1.121, 15.909], [1.538, 2.906, 15.118], [7.003, 9.637, 22.172], [9.758, 2.358, 19.33], [9.802, 10.004, 18.469], [5.63, 2.635, 23.649], [5.584, 4.384, 21.69], [1.749, 6.142, 22.158], [2.866, 7.892, 21.874], [6.566, 1.546, 17.584], [8.114, 7.887, 21.885], [9.59, 7.888, 23.268], [5.583, 4.702, 19.511], [7.026, 6.18, 20.004], [5.585, 7.881, 21.689], [8.444, 2.635, 23.702], [9.592, 0.888, 23.267], [5.63, 6.133, 23.649], [0.491, 2.03, 16.556], [0.334, 4.39, 21.677], [0.515, 0.737, 19.492], [7.531, 10.033, 15.897], [1.618, 1.091, 17.868], [0.387, 2.641, 23.634], [0.548, 4.222, 19.496], [4.405, 3.535, 18.31], [4.333, 4.389, 23.27], [5.629, 9.637, 23.639], [8.296, 6.074, 17.486], [9.197, 4.777, 18.726], [2.868, 0.889, 21.872], [10.294, 0.361, 15.715], [4.333, 7.888, 23.27], [4.533, 6.408, 19.26], [3.35, 6.423, 16.398], [8.068, 2.839, 18.413], [2.864, 4.394, 21.874], [0.386, 6.139, 23.635], [5.675, 10.066, 16.599], [0.339, 0.895, 21.676], [4.334, 0.888, 23.269], [9.788, 7.425, 17.508], [6.792, 2.944, 20.005], [8.116, 0.888, 21.882], [6.902, 5.093, 14.542], [3.187, 2.64, 23.685], [3.187, 6.142, 23.69], [3.996, 3.809, 15.389], [5.034, 0.398, 10.742], [4.03, 6.548, 13.832], [3.366, 1.995, 14.17], [9.105, 0.333, 12.845], [6.662, 3.222, 15.025], [9.915, 6.224, 13.923], [4.131, 1.153, 19.497], [8.507, 5.468, 15.562], [9.13, 8.305, 19.775], [8.555, 8.639, 12.694], [7.175, 7.713, 17.84], [8.34, 1.514, 14.779], [1.441, 2.607, 11.676], [9.452, 8.257, 14.72], [2.269, 7.767, 18.458]]}, "structure_after_r2SCAN": {"cell_angstrom": [10.5, 10.5, 29.0], "elements": "O Si Si O O Si Si O O Si O O O O O O Si Si O O O O O Si O O O O O Si O O Si Si Si O O O O O Si O Si O O Si O Si O O O O O O Si Si Si O Si O Si O O O O O Si Si Si O O O O O O O Hf O O Hf Hf O Hf O Hf O O Hf O O O Hf O O Hf O Hf O O Hf O O O O Hf O O O Hf Hf O O O Hf O Hf O Hf O O O Hf O Hf O Hf O O O Hf O O Hf O O Hf O Hf O O O Hf O O O Ca O Ca O O Ca Ra O Ca Ca O Ca O O Ra", "tags": "0111011010010010000011001111000001011000110100110100011000110100110110001221211212112121121222211112112222122112222121112112211212111221221121221111111111111111", "positions_angstrom": [[3.617, 1.126, 7.432], [1.624, 1.263, 10.806], [7.966, 0.736, 11.779], [8.367, 1.195, 10.279], [2.63, 7.328, 5.605], [7.04, 5.721, 11.622], [4.447, 7.044, 15.245], [6.095, 4.151, 5.842], [7.601, 6.359, 12.993], [1.507, 3.139, 6.228], [9.418, 0.23, 6.059], [1.829, 8.274, 9.976], [2.141, 4.634, 5.989], [0.182, 6.115, 6.051], [6.005, 2.78, 10.212], [10.441, 2.784, 5.896], [6.279, 2.517, 6.033], [1.749, 6.162, 6.381], [7.219, 9.412, 6.911], [8.988, 1.961, 7.982], [5.815, 6.243, 15.53], [1.622, 5.872, 14.428], [2.459, 2.173, 5.331], [8.832, 9.543, 7.012], [6.178, 4.455, 12.288], [4.149, 8.696, 10.91], [9.724, 7.173, 11.269], [2.229, 5.139, 12.048], [9.32, 8.074, 6.616], [2.61, 7.685, 8.701], [4.846, 8.746, 6.372], [6.202, 2.205, 7.631], [6.778, 5.261, 6.833], [2.52, 6.3, 13.16], [9.443, 6.507, 6.987], [0.426, 0.978, 9.787], [6.84, 10.086, 11.647], [1.699, 2.822, 7.823], [9.465, 6.393, 8.619], [7.808, 2.2, 5.581], [0.834, 4.213, 11.778], [5.898, 6.665, 10.945], [3.26, 8.761, 6.149], [0.25, 4.795, 10.343], [5.09, 1.649, 5.316], [9.194, 1.832, 6.357], [2.969, 1.489, 9.867], [2.495, 8.782, 11.344], [9.324, 9.931, 8.51], [8.119, 5.242, 10.555], [3.969, 6.852, 9.015], [2.619, 8.9, 7.626], [6.53, 4.688, 8.333], [2.137, 7.811, 12.553], [5.992, 2.885, 11.881], [3.077, 2.262, 8.459], [6.088, 8.315, 7.278], [6.265, 6.781, 6.788], [9.593, 5.977, 10.226], [2.167, 10.385, 11.612], [3.602, 1.123, 5.801], [4.694, 2.068, 12.301], [8.343, 5.433, 6.488], [1.749, 6.509, 7.989], [7.321, 2.124, 12.402], [10.221, 4.29, 12.876], [5.746, 3.326, 8.71], [9.432, 0.914, 9.153], [5.046, 7.594, 10.0], [5.972, 8.356, 8.911], [3.092, 10.142, 5.298], [4.138, 3.494, 8.559], [1.44, 5.927, 19.818], [0.352, 7.912, 21.503], [0.401, 9.663, 23.458], [4.8, 9.334, 18.159], [1.767, 9.662, 21.983], [4.705, 8.628, 15.33], [1.23, 4.079, 17.371], [7.016, 2.655, 22.001], [5.936, 7.995, 19.232], [5.604, 0.91, 21.513], [9.279, 9.238, 16.355], [1.708, 2.635, 19.908], [9.607, 4.406, 23.093], [9.082, 2.696, 16.462], [8.459, 9.659, 23.523], [5.44, 2.861, 16.515], [7.152, 9.391, 19.937], [8.127, 4.405, 21.715], [6.751, 4.388, 17.527], [7.016, 6.156, 22.001], [3.202, 9.66, 23.517], [8.461, 6.159, 23.523], [1.766, 2.661, 21.98], [1.814, 9.821, 19.916], [2.416, 4.6, 15.886], [4.654, 1.032, 15.806], [1.566, 2.9, 15.0], [7.019, 9.657, 21.997], [9.778, 2.342, 19.147], [9.832, 10.032, 18.313], [5.646, 2.655, 23.474], [5.6, 4.405, 21.515], [1.765, 6.162, 21.983], [2.882, 7.912, 21.699], [6.625, 1.478, 17.432], [8.13, 7.907, 21.71], [9.606, 7.908, 23.093], [5.561, 4.697, 19.311], [7.135, 6.233, 19.637], [5.601, 7.901, 21.514], [8.46, 2.655, 23.526], [9.608, 0.908, 23.092], [5.646, 6.154, 23.474], [0.47, 2.07, 16.429], [0.35, 4.41, 21.502], [0.573, 0.766, 19.324], [7.543, 9.997, 15.636], [1.643, 1.119, 17.68], [0.403, 2.661, 23.459], [0.552, 4.247, 19.351], [4.376, 3.577, 18.099], [4.349, 4.409, 23.095], [5.645, 9.658, 23.464], [8.159, 6.141, 17.552], [9.189, 4.741, 18.589], [2.884, 0.909, 21.697], [10.238, 0.375, 15.64], [4.349, 7.908, 23.095], [4.58, 6.419, 19.156], [3.349, 6.426, 16.253], [8.101, 2.85, 18.274], [2.88, 4.414, 21.699], [0.402, 6.159, 23.46], [5.729, 9.968, 16.49], [0.355, 0.915, 21.501], [4.35, 0.908, 23.094], [9.681, 7.434, 17.542], [6.788, 2.97, 19.828], [8.132, 0.908, 21.706], [6.937, 5.077, 14.544], [3.203, 2.66, 23.51], [3.203, 6.162, 23.514], [4.052, 3.73, 15.244], [5.004, 0.376, 10.802], [4.036, 6.54, 13.686], [3.36, 1.89, 14.158], [9.142, 0.305, 12.736], [6.686, 3.182, 14.902], [9.951, 6.133, 14.083], [4.123, 1.16, 19.33], [8.466, 5.512, 15.617], [9.259, 8.351, 19.702], [8.638, 8.605, 12.759], [7.048, 7.916, 17.512], [8.324, 1.481, 14.716], [1.426, 2.617, 11.637], [9.609, 8.223, 14.706], [2.283, 7.806, 18.331]]}, "run_times": ["melt and quench of 2 cells with the learned potential PET-MAD, 64 runs (160 atoms): 3,443 to 6,582 s each on 4 vCPUs (AMD EPYC, Intel Xeon).", "r²SCAN relaxation, 127 runs (160 atoms): 231 to 2,718 s each on 16 vCPUs (AMD EPYC, Intel Xeon).", "HSE06 single point, 4 runs (160 atoms): 812 to 946 s each on 16 vCPUs (Intel Xeon)."]}